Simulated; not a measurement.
{"formula": "Ti2WSn", "space_group": "P4/mmm", "property": "optical response and colour of a metal", "method": {"name": "r²SCAN", "program": "dft", "known_error": "In our tests on 21 metals, its reflectance near 633 nm missed the measured one by 4 percentage points in the median, but by 19 to 28 in copper, TiN and AuAl₂, and in an earlier test by 38 in VN."}, "notes": ["The spectrum is that of independent particles, without local fields or spin–orbit coupling. The free electrons' damping isn't calculated, but taken as 0.1 eV. The transitions between bands are smeared by 0.1 eV, and their lifetimes, which would smooth peaks and dips, are left out.", "A reflectance is a flat surface's at normal incidence, and the colour is that of its mirror reflection in daylight. They and ε are means over polarisations. The film is free-standing and has that mean ε, and the sunlight is AM1.5G. The sphere is far smaller than the wavelength, and a value for a range is a mean over photon energy. The dip is the lowest clear local minimum from 390 to 750 nm, and its place is only rough.", "The lowest plasmon is taken as the first energy at which ε₁ rises through zero with an ε₂ under 2, or under 5 if that zero is sharp. The strongest peak of energy loss can lie far higher. Over 8 eV ε₁ often grazes zero, so the plasmon can be many eV wide, and another zero could have counted. Its energy hasn't been tested against measurement."], "values": {"unscreened_plasma_energy_of_free_electrons_eV": 3.44, "least_unscreened_plasma_energy_over_polarisations_eV": 3.32, "polarisation_of_plasmon_and_onset": "none, as they are those of the mean ε", "lowest_plasmon_eV": 18.53, "interband_onset_eV": null, "reflectance_percent": {"450 nm": 49, "550 nm": 53, "633 nm": 56, "650 nm": 57}, "permittivity_at_633_nm": {"ε1": 5.4, "ε2": 28}, "dip_in_reflectance": {"wavelength_nm": 430, "reflectance_percent": 49}, "interband_ε2": {"0.5 eV": 36, "0.75 eV": 30, "1 eV": 26, "1.25 eV": 28, "1.5 eV": 28, "2 eV": 27, "3 eV": 20, "5 eV": 13}, "colour_CIELAB": {"L*": 78, "a*": 1, "b*": 3, "C*": 4}, "sunlight_absorbed_by_an_opaque_piece_percent": 45, "daylight_through_a_10_nm_film_percent": 19, "width_of_hyperbolic_range_eV": 0.0, "absorption_of_a_small_sphere_in_water_um2_per_um3": {"400 to 700 nm": 10, "700 to 1350 nm": 3.6}, "mean_interband_ε2_from_800_to_2500_nm": 29}, "structure": {"cell": {"a": 3.356, "c": 6.117}, "sites": [["Ti", "2g", 0, 0, 0.2295], ["W", "1c", 0.5, 0.5, 0], ["Sn", "1d", 0.5, 0.5, 0.5]], "relaxed_in": "r²SCAN", "starting_structure": "a calculated one from the Alexandria database"}, "ground_state": {"method": "r²SCAN", "program": "dft", "energy_above_hull_meV_per_atom": 43, "magnetic_order": "none"}, "notes_on_the_results": {"notes": ["The free electrons' plasma energy is 3.44 eV (3.3 across c and 3.7 along c). The mean ε₁ first rises through zero at 0.57 eV, but with an ε₂ of 42 that is too damped to count as a plasmon. The lowest zero that is sharp, or has little loss, is the plasmon at 18.53 eV.", "Up to 8 eV, the mean ε₂ of the transitions between bands has a local peak of 30 at 1.8 eV. It is already over 1 at 0.3 eV, the lowest energy that is looked at, so no onset is given. A clear window, in which it stays under 1 just above the plasmon, is looked for only where the plasmon lies under 5 eV.", "At 633 nm, depending on the polarisation, it reflects 55% across c and 59% along c, a contrast of 4 points.", "The absorption of a small sphere of it in water has no strong, clear peak between 0.5 and 5 eV, but rises to 41 μm² per μm³ by 5 eV. The sphere's plasmon needs ε₁ near −3.5 and a small ε₂.", "From 3.73 eV to 4.41 eV, ε₁ is negative for one polarisation and positive for another. But to count as hyperbolic it has to be larger in size than ε₂ in both, and no such range is 0.05 eV wide. Within that stretch it comes nearest at 4.14 eV, where ε is 1.1 + 16i across c and −1.5 + 21i along c."]}, "run_times": {"this_property": ["r²SCAN single point with independent-particle optics (4 atoms, 810 k-points, 405-point k-mesh for the optics, 64 bands, k·p interpolation between the k-points): 34 s on 4 vCPUs (AMD EPYC)."]}}